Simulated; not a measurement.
{"formula": "UBr4F", "space_group": "I4/m", "property": "Bader charges", "method": {"name": "r²SCAN+rVV10, with Bader's analysis of the density", "program": "our DFT code", "known_error": "In our tests on over 100 crystals, our DFT code's and VASP's mean charges of an element differed by 0.01 e in the median, and by about 0.3 e at most, in perchlorates, where our DFT code's match a calculation with all the electrons."}, "notes": ["A Bader charge is not an oxidation state: in a salt it's usually smaller, and in an alloy it also counts how the atoms share the space.", "Our own script averages the atoms' charges, and gives any maximum of the density on a bond between two like atoms of a non-metal or metalloid to those atoms.", "The values leave out spin–orbit coupling.", "The remaining notes are on the crystal's structure and ground state.", "A partly filled 5f shell has several states in r²SCAN, and a calculation can end in one that is up to 0.1 eV per atom above the lowest, with another gap and another ranking of the magnetic orders.", "The ground state's moments on uranium are the spins alone, without the orbital moments that spin–orbit coupling brings. The real moments on uranium, and their order, may be quite different, or they may vanish.", "r²SCAN puts the filled 5f levels of uranium too high and the empty ones too low, so the real gap may be much wider than r²SCAN's, as it was by 1.5 to 2 eV in our tests of three dioxides.", "With spin–orbit coupling a gap in r²SCAN+rVV10 is usually too narrow, so it needn't be nearer the real one than the gap without.", "r²SCAN+rVV10 can choose the wrong magnetic order, or give one to a crystal that really has none."], "structure": {"cell": {"a": 9.268, "c": 4.458}, "sites": [["U", "2a", 0, 0, 0], ["Br", "8h", 0.0746, 0.2742, 0], ["F", "2b", 0, 0, 0.5]], "relaxed_in": "r²SCAN+rVV10", "starting_structure": "a calculated one, made by putting other elements into a structure from the Materials Project or the Crystallography Open Database and relaxing it with the learned potential PET-OMat"}, "values": {"mean_charges_e": {"U": 2.45, "Br": -0.43, "F": -0.72}, "mean_basin_volumes_Å3": {"U": 18.1, "Br": 39.4, "F": 15.9}}, "ground_state": {"method": "r²SCAN+rVV10", "program": "our DFT code", "energy_above_hull_meV_per_atom": 9, "magnetic_order": "antiferromagnetic"}, "run_times": {"this_property": ["Our DFT code, r²SCAN+rVV10 single point with Bader charges (12 atoms, 96 k-points, spin-polarised): 43 s on 16 vCPUs (AMD EPYC)."]}}